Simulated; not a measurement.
{"material": "amorphous Si₈₁Sr₁₉ oxynitride with 38% N", "family": "silicate glasses and oxynitrides", "design": {"base": "Si", "second": "Sr", "second_percent": 19, "third": null, "third_percent": 0, "fourth": null, "fourth_percent": 0, "nitrogen": 38}, "nominal_atomic_percent": {"N": 22.93, "O": 37.41, "Si": 32.13, "Sr": 7.54}, "method": "The learned potential PET-MAD-S 1.6 cooled 6 melts of about 98 atoms (starting temperature 3800 to 4400 K) at 83 to 97 K/ps, with its pressure corrected to DFT's, to 45% of their starting temperature, and then to 300 K in a few ps. r²SCAN+rVV10 then relaxed each glass's atoms and volume at 0 K. Springs kept the hot anions from pairing. So fast a quench leaves more disorder than a real glass has, and the composition may really crystallise or unmix. VASP then calculated the cells in r²SCAN+rVV10 at one k-point, without spin. A cell counts as relaxed if no force is over 0.15 eV/Å. A learned potential proposes how the ions follow a strain or a field, and directions in which it slides are pinned. That can leave one cell's modulus a fifth too high. The moduli are Voigt's averages, an upper bound. Neighbours are counted within 1.32 times the cation's usual distance to its three nearest anions, and their means are over the cations. The mean bond length averages each kind of bond's median. The formation energy is from the elements' crystals and molecules, whose runs had their own cutoff and k-meshes, with no correction. The electrons' responses are plain r²SCAN's. The spectrum is of independent electrons on a finer mesh, with the empty bands raised by HSE06's shift. Tauc's line is fitted where α is 30,000 to 200,000 per cm, and no gap is given where it ends well below the cells' lowest transitions. The index is at 633 nm, from ε∞ in a finite field, with that spectrum's dispersion.", "check_against_measurements": {"summary": "Against measurements on dense films and bulk glasses of oxides and oxynitrides, this method's mean error, and its root-mean-square error in a change, were: density 1% low and 5% (45 cases); Young's modulus 18% low and 21% (29 cases); index 1% high and 3% (34 cases); dielectric constant κ 3% low and 37% (76 cases); Tauc gap 13% low and 23% (31 cases, and 1 with no value). Over amorphous materials of all sorts, they were 1% high and 2% for 50 bond lengths, and 1% high and 13% for 53 coordination numbers. No formation energy or thermal conductivity was compared.", "properties": {"density": {"bar": "met", "least_change_taken_as_resolved": "12%"}, "Young's modulus": {"bar": "missed, with an error in a change of 21% (23% among films), against a bar of 11% and 64% for predicting no change", "least_change_taken_as_resolved": "26%"}, "refractive index": {"bar": "missed, with an error in a change of 4.1% among films, against a bar of 3.5% and 19% for predicting no change", "least_change_taken_as_resolved": "7%"}, "dielectric constant κ": {"bar": "missed, with an error in a change of 37% (45% among films), against a bar of 15% and 90% for predicting no change", "least_change_taken_as_resolved": "45%"}, "Tauc gap": {"bar": "missed, with an error in a change of 23%, against a bar of 9% and 39% for predicting no change", "least_change_taken_as_resolved": "26%"}, "mean bond length": {"bar": "missed, with an error in a change of 2.7% among films, against a bar of 2% and 22% for predicting no change", "least_change_taken_as_resolved": "4%"}, "mean coordination number": {"bar": "missed, with an error in a change of 13% (15% among films), against a bar of 10% and 69% for predicting no change", "least_change_taken_as_resolved": "17%"}}}, "density_g_per_cm3": {"mean": 3.081, "standard_error": 0.025, "cells": 6}, "youngs_modulus_gpa": {"mean": 109.204, "standard_error": 6.341, "cells": 6}, "refractive_index": {"mean": 1.725, "standard_error": 0.009, "cells": 4}, "static_dielectric_constant": {"mean": 7.703, "standard_error": 0.195, "cells": 4}, "tauc_gap_ev": {"mean": 5.381, "standard_error": 0.084, "cells": 4}, "mean_coordination": {"mean": 4.517, "standard_error": 0.03, "cells": 6}, "mean_bond_length_angstrom": {"mean": 1.958, "standard_error": 0.01, "cells": 6}, "formation_energy_ev_per_atom": {"mean": -2.279, "standard_error": 0.007, "cells": 6}, "reuss_lower_bound_on_youngs_modulus_gpa": 99.46, "neighbours": {"N": {"Si": {"number": 2.575, "median_distance_angstrom": 1.72}, "Sr": {"number": 0.784, "median_distance_angstrom": 2.711}}, "O": {"Si": {"number": 1.863, "median_distance_angstrom": 1.647}, "Sr": {"number": 0.868, "median_distance_angstrom": 2.639}}, "Si": {"N": {"number": 1.835, "median_distance_angstrom": 1.72}, "O": {"number": 2.17, "median_distance_angstrom": 1.647}}, "Sr": {"N": {"number": 2.386, "median_distance_angstrom": 2.711}, "O": {"number": 4.318, "median_distance_angstrom": 2.639}}}, "spectrum": {"note": "Near and below the gap it includes the defect states that so fast a quench leaves.", "photon_energy_ev": [4.4, 4.9, 5.4, 5.9, 6.4, 6.9, 7.4, 7.9, 8.4], "epsilon_2": [0.004, 0.015, 0.049, 0.148, 0.309, 0.655, 1.063, 1.566, 1.988]}, "notes_on_the_results": {"remarks": ["HSE06's highest filled and lowest empty levels at Γ, which may be a defect's, lie 3.79, 4.80, 4.45, 4.50 eV apart in the cells. It puts the six levels on each side of the gap 0.95 eV further apart, on average, than r²SCAN does.", "Tauc's line is fitted to the cells' mean r²SCAN spectrum of independent electrons, raised by that much, where α is 30,000 to 200,000 cm⁻¹. α first reaches 10,000 cm⁻¹ at 5.55 eV and 100,000 cm⁻¹ at 6.85 eV.", "The cells' own indices are 1.734, 1.703, 1.746, 1.716, and those cells' mean density is 3.072 g/cm³."]}, "run_times": ["melt and quench on the learned potential PET-MAD-S 1.6 (with VASP's single points, to correct its pressure), 6 runs (96 to 103 atoms): 5,232 to 6,734 s each on 4 vCPUs (AMD EPYC).", "r²SCAN+rVV10 relaxation in VASP, 6 runs (96 to 103 atoms): 212 to 810 s each on 16 vCPUs (AMD EPYC, Intel Xeon).", "r²SCAN response to a field in VASP, 4 runs (96 to 103 atoms): 623 to 1,407 s each on 16 vCPUs (AMD EPYC, Intel Xeon).", "r²SCAN+rVV10 force constants in VASP, 4 runs (96 to 103 atoms): 411 to 748 s each on 16 vCPUs (AMD EPYC, Intel Xeon).", "r²SCAN+rVV10 elastic constants in VASP, 6 runs (96 to 103 atoms): 623 to 854 s each on 16 vCPUs (AMD EPYC, Intel Xeon).", "HSE06 levels in VASP, 4 runs (96 to 103 atoms): 90 to 281 s each on 16 vCPUs (AMD EPYC, Intel Xeon).", "r²SCAN optical spectrum in VASP, 4 runs (96 to 103 atoms): 394 to 652 s each on 16 vCPUs (AMD EPYC, Intel Xeon)."]}